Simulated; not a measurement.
{"formula": "Ce2VZnAs2O2", "space_group": "P-4m2", "property": "relaxed structure and formation energy", "method": {"name": "r²SCAN", "program": "dft", "known_error": "On magnetic metals in our tests, it missed measured formation enthalpies by 0.08 eV per atom and volumes by 2% on average. Its competing phases and elements may have used any of our builds. Put on one zero, their energies agreed within 0.13 meV per atom in nine of ten, but about one magnetic run in fifty ended in another state."}, "notes": ["A learned potential took the relaxation's first steps, and DFT finished it. No distortion of lower symmetry was looked for, except any that an order of spins or orbitals brings, so the crystal may be unstable against one.", "The hull is built from a list of measured and predicted phases of these elements, in the same method. Most of those were relaxed by a learned potential and then loosely by DFT, which in a few left the potential's cell as it was.", "In our tests the cohesive energies of 22 transition metals missed by 0.4 eV per atom on average, and a compound carries its elements' errors in proportion.", "The states at the Fermi level are averaged over about 0.1 eV.", "A label such as O1 counts that element's sites, in the structure's order.", "Our list of phases has no other structure of this formula, so none was compared.", "r²SCAN leaves the 4f electron of trivalent Ce at the Fermi level, which can make an insulator a metal. A partly filled 4f shell has several states in r²SCAN, and a calculation can end in one that is up to 0.1 eV per atom above the lowest.", "r²SCAN can give a metal moments that are too large, or that the real one lacks, and can choose the wrong order.", "The moment on Ce is the spin alone, without the orbital moment, which opposes the spin and is usually larger."], "caution": "Some of these results are doubtful; see the notes after them.", "structure": {"cell": {"a": 4.037, "c": 8.997}, "sites": [["Ce", "2g", 0, 0.5, 0.3661], ["V", "1a", 0, 0, 0], ["Zn", "1b", 0.5, 0.5, 0], ["As", "2g", 0, 0.5, 0.8262], ["O", "1c", 0.5, 0.5, 0.5], ["O", "1d", 0, 0, 0.5]], "relaxed_in": "r²SCAN", "before_relaxation": {"source": "a calculated one from the Open Quantum Materials Database", "space_group": "P-4m2", "cell": {"a": 4.138, "c": 9.045}, "sites": [["Ce", "2g", 0, 0.5, 0.3671], ["V", "1a", 0, 0, 0], ["Zn", "1b", 0.5, 0.5, 0], ["As", "2g", 0, 0.5, 0.8266], ["O", "1c", 0.5, 0.5, 0.5], ["O", "1d", 0, 0, 0.5]]}}, "values": {"formation_energy_eV_per_atom": -2.034, "energy_above_hull_meV_per_atom": 29, "cohesive_energy_eV_per_atom": 5.22, "band_gap_eV": 0.0, "states_at_fermi_level_per_eV_per_atom": 0.47, "unenhanced_sommerfeld_coefficient_mJ_per_K2_per_mol_of_atoms": 1.1, "density_g_per_cm3": 6.55, "volume_Å3_per_atom": 18.33, "magnetic_order": "ferromagnetic", "kind_of_order_is_decided_in_this_method": false, "net_moment_μB_per_formula_unit": 5.0, "dimensions_of_bonding": 3, "is_polar": null, "nearest_neighbours_Å": {"Ce–O": 2.35, "V–As": 2.55, "Zn–As": 2.55}, "neighbours": {"Ce": "4 O at 2.35 Å and 4 As at 3.34 Å", "V": "4 As at 2.55 Å and 4 Zn at 2.85 Å [VAs₄ tetrahedron, angles 104 to 112°]", "Zn": "4 As at 2.55 Å and 4 V at 2.85 Å [ZnAs₄ tetrahedron, angles 104 to 112°]", "As": "2 V at 2.55 Å, 2 Zn at 2.55 Å and 4 Ce at 3.34 Å", "O1": "4 Ce at 2.35 Å", "O2": "4 Ce at 2.35 Å"}, "shortest_distances_of_other_pairs_Å": {"Ce–Ce": 3.74, "Ce–V": 3.86, "Ce–Zn": 3.86}, "lowest_mixture_of_other_formulas": [{"formula": "CeVAsO", "space_group": "P4/nmm", "share_of_atoms": 0.5, "formation_energy_eV_per_atom": -2.098, "structure_is_from": "OQMD"}, {"formula": "CeZnAsO", "space_group": "P4/nmm", "share_of_atoms": 0.5, "formation_energy_eV_per_atom": -2.029, "structure_is_by_analogy": true}], "energy_above_that_mixture_meV_per_atom": 29}, "notes_on_the_results": {"notes": ["Through its 4 As and 4 O, Ce shares faces with 4 Ce, edges with 4 Ce, 2 V and 2 Zn, and corners with 4 Ce, 4 V and 4 Zn. Through its 4 As, V shares edges with 4 Ce and 4 Zn, and corners with 8 Ce and 4 V (V–As–V 104°). Through its 4 As, Zn shares edges with 4 Ce and 4 V, and corners with 8 Ce and 4 Zn (Zn–As–Zn 104°).", "The formation energy is relative to fcc Ce, bcc V, hcp Zn, black As (not its usual form) and O₂ molecules.", "The magnetic order is undecided, since the lowest states are too close to rank with confidence.", "In its magnetic order, a distortion strains the crystal by up to 0.3% and shifts atoms by up to 0.01 Å, which is averaged out in the structure that is given. Before that averaging, Ce has 4 O at 2.33 to 2.37 Å.", "The search for the ground state has two passes, and its times and messages cover both. That descent is used where it ends clearly lower. The competing phases had no such descent, so a magnetic one may have a lower state too, which would raise the crystal against it.", "The filling of the orbitals can lower the symmetry, and so split sites and k-points that would be equivalent. The space group, polarity and names of k-points here are those of the structure with any slight distortion averaged out. To within 0.01 Å, the relaxed atoms themselves have the space group C2."]}, "run_times": {"relaxation_and_ground_state": ["The learned potential PET-OMat, first guess at the structure, which DFT may not use (8 atoms): 8 s on 4 vCPUs (AMD EPYC).", "r²SCAN single point, 10 runs (spin-polarised): from 34 s (8 atoms, 64 k-points) to 18 min (16 atoms, 120 k-points, light settings) on 4 vCPUs (Intel Xeon), summing to 54 min.", "r²SCAN single point, 3 runs (16 atoms, spin-polarised): from 70 s (128 k-points, light settings) to 5.9 min (288 k-points) on 16 vCPUs, summing to 9.5 min.", "r²SCAN relaxation, 3 runs (spin-polarised): from 2.0 min (8 atoms, 294 k-points, 7 steps) to 24 min (16 atoms, 288 k-points, 9 steps) on 16 vCPUs (Intel Xeon), summing to 37 min.", "r²SCAN relaxation (8 atoms, 294 k-points, spin-polarised, 7 steps): 6.4 min on 4 vCPUs (Intel Xeon).", "r²SCAN single point (8 atoms, 216 k-points, light settings): 11 s on 4 vCPUs (Intel Xeon).", "r²SCAN single point (16 atoms, 108 k-points, spin-polarised, light settings): 55 s on 16 vCPUs (Intel Xeon).", "r²SCAN search for the lowest filling of the orbitals, 3 runs (spin-polarised): from 2.6 min (8 atoms, 64 k-points) to 6.2 min (16 atoms, 120 k-points, light settings) on 4 vCPUs (Intel Xeon), summing to 13 min.", "r²SCAN relaxation, 4 runs (8 atoms, spin-polarised): from 5.7 min (576 k-points, 5 steps) to 22 min (588 k-points, 4 steps) on 4 vCPUs (Intel Xeon), summing to 40 min.", "r²SCAN relaxation (16 atoms, 288 k-points, spin-polarised, 4 steps): 3.7 min on 16 vCPUs (Intel Xeon).", "r²SCAN single point, 13 runs (light settings): from 29 s (8 atoms, 216 k-points) to 14 min (16 atoms, 120 k-points, spin-polarised) on 4 vCPUs (Intel Xeon), summing to 41 min.", "r²SCAN single point with band energies, 2 runs (8 atoms, 576 k-points, spin-polarised): 4.2 min (bands at 21 k-points) and 5.0 min (bands at 417 k-points) on 4 vCPUs (Intel Xeon).", "Together these used 24 vCPU-hours."]}}